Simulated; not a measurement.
{"formula": "Mg8AgAu2", "space_group": "Immm", "property": "Bader charges", "method": {"name": "r²SCAN, with Bader's analysis of the density", "program": "our DFT code", "known_error": "In our tests on over 100 crystals, our DFT code's and VASP's mean charges of an element differed by 0.01 e in the median, and by about 0.3 e at most, in perchlorates, where our DFT code's match a calculation with all the electrons."}, "notes": ["Sites are numbered by element in the order of the structure's list, and are given only where an element's atoms differ by 0.05 e or more.", "A Bader charge is not an oxidation state: in a salt it's usually smaller, and in an alloy it also counts how the atoms share the space.", "Our own script averages the atoms' charges, and gives any maximum of the density on a bond between two like atoms of a non-metal or metalloid to those atoms.", "Electrons between the atoms, as in an electride, count as an atom's unless the density has a maximum there.", "The values leave out spin–orbit coupling."], "values": {"mean_charges_e": {"Mg": 1.43, "Ag": -3.61, "Au": -3.93}, "charges_of_unlike_sites_e": {"Mg1": 1.35, "Mg2": 1.41, "Mg3": 1.49}, "mean_basin_volumes_Å3": {"Mg": 7.7, "Ag": 51.0, "Au": 51.4}}, "structure": {"cell": {"a": 4.504, "b": 7.418, "c": 12.915}, "sites": [["Mg", "4g", 0, 0.3049, 0], ["Mg", "4i", 0, 0, 0.1494], ["Mg", "8l", 0, 0.2198, 0.3407], ["Ag", "2b", 0, 0.5, 0.5], ["Au", "4j", 0.5, 0, 0.3108]], "relaxed_in": "r²SCAN", "starting_structure": "a calculated one from the Alexandria database"}, "ground_state": {"method": "r²SCAN", "program": "our DFT code", "energy_above_hull_meV_per_atom": 39, "magnetic_order": "none"}, "run_times": {"this_property": ["Our DFT code, r²SCAN single point with Bader charges (11 atoms, 480 k-points): 12 s on 16 vCPUs (AMD EPYC)."]}}